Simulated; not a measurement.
{"formula": "Ba7Ti2Ta4O21", "space_group": "R-3m", "property": "dielectric response", "method": {"name": "r²SCAN perturbation theory, at 0 K", "program": "dft", "known_error": "In our tests against measurements, in r²SCAN, electronic permittivities under 5, in transition metals' compounds, were typically 10% off (4 crystals), and static ones from 20 to 40 were 16% off (20, mostly measured at room temperature)."}, "notes": ["The indices and the reflectance, at normal incidence, hold well below the gap and above the vibrations, and the polarisability is by Clausius and Mossotti's relation. A single permittivity is a mean over directions, and the single index and the reflectance follow from the mean electronic permittivity. The principal indices are listed lowest first, and the birefringence is their spread.", "Tensors have x along a and y in the plane of a and b, and a Born tensor is that of the atom at its site's listed position, with a row for each direction of the field. An element's sites are numbered in the structure's order.", "The listed frequencies are harmonic, at Γ and transverse, with each degenerate set given once. Stability away from Γ wasn't calculated.", "The values leave out spin–orbit coupling.", "The remaining notes are on the crystal's structure and ground state.", "In a wide-gap oxide of Ti, V, Nb, Ta, Mo or W, the gap in r²SCAN is typically 0 to 15% below the measured edge of absorption, by our tests."], "caution": "Some of these results are doubtful; see the notes after them.", "values": {"static_permittivity": 37.5, "electronic_permittivity": 4.57, "ionic_permittivity": 32.9, "refractive_index": 2.14, "principal_refractive_indices": [2.053, 2.179, 2.179], "birefringence": 0.126, "reflectance_below_the_gap": 0.131, "electronic_polarisability_Å3_per_formula_unit": 61.9, "static_permittivity_tensor": [[46.8, 0, 0], [0, 46.8, 0], [0, 0, 18.8]], "electronic_permittivity_tensor": [[4.75, 0, 0], [0, 4.75, 0], [0, 0, 4.22]], "born_charges_e": [{"site": "Ba1", "mean": 2.66, "tensor": [[2.9, 0, 0], [0, 2.9, 0], [0, 0, 2.18]]}, {"site": "Ba2", "mean": 3.1, "tensor": [[2.89, 0, 0], [0, 2.89, 0], [0, 0, 3.52]]}, {"site": "Ba3", "mean": 2.79, "tensor": [[2.85, 0, 0], [0, 2.85, 0], [0, 0, 2.65]]}, {"site": "Ba4", "mean": 2.71, "tensor": [[2.85, 0, 0], [0, 2.85, 0], [0, 0, 2.44]]}, {"site": "Ti", "mean": 5.45, "tensor": [[6.04, 0, 0], [0, 6.04, 0], [0, 0, 4.26]]}, {"site": "Ta1", "mean": 6.87, "tensor": [[7.3, 0, 0], [0, 7.3, 0], [0, 0, 6.0]]}, {"site": "Ta2", "mean": 5.83, "tensor": [[6.34, 0, 0], [0, 6.34, 0], [0, 0, 4.81]]}, {"site": "O1", "mean": -2.93, "tensor": [[-1.96, 0, 0], [0, -4.13, -1.63], [0, -1.39, -2.7]]}, {"site": "O2", "mean": -2.74, "tensor": [[-3.57, 1.04, -1.19], [1.04, -2.37, 0.68], [-0.86, 0.5, -2.28]]}, {"site": "O3", "mean": -2.42, "tensor": [[-2.94, 0.72, -0.6], [0.72, -2.11, 0.35], [-0.68, 0.39, -2.2]]}, {"site": "O4", "mean": -2.74, "tensor": [[-3.4, 0.87, -1.15], [0.87, -2.39, 0.66], [-1.02, 0.59, -2.43]]}], "infrared_active_frequencies_cm-1": [47, 89, 91, 111, 119, 123, 137, 139, 142, 151, 153, 178, 199, 220, 272, 284, 305, 324, 339, 391, 422, 423, 430, 452, 504, 524, 570, 576, 696, 744, 811, 863], "permittivity_that_each_adds": [8.48, 1.85, 0.08, 0.05, 0.41, 0.02, 0.28, 4.58, 0.19, 0.26, 0.0, 0.25, 10.9, 0.22, 0.35, 0.27, 1.25, 1.62, 0.15, 0.04, 0.0, 0.0, 0.01, 0.02, 0.43, 0.6, 0.38, 0.01, 0.19, 0.01, 0.0, 0.01], "other_optical_frequencies_cm-1": [55, 92, 97, 97, 107, 111, 113, 117, 138, 140, 160, 173, 175, 196, 212, 221, 245, 265, 277, 281, 284, 297, 314, 362, 402, 427, 440, 465, 520, 573, 689, 734, 780, 861], "highest_polar_longitudinal_frequency_cm-1": 867}, "structure": {"cell": {"a": 5.767, "c": 49.67}, "sites": [["Ba", "3a", 0, 0, 0], ["Ba", "6c", 0, 0, 0.1503], ["Ba", "6c", 0, 0, 0.2357], ["Ba", "6c", 0, 0, 0.3818], ["Ti", "6c", 0, 0, 0.0747], ["Ta", "6c", 0, 0, 0.3081], ["Ta", "6c", 0, 0, 0.4553], ["O", "9e", 0.5, 0, 0], ["O", "18h", 0.1634, 0.8366, 0.0924], ["O", "18h", 0.1637, 0.8363, 0.4726], ["O", "18h", 0.1643, 0.8357, 0.7127]], "relaxed_in": "r²SCAN", "starting_structure": "a guess, made by putting other elements into another crystal's structure, and relaxing or resizing it with learned potentials"}, "ground_state": {"method": "r²SCAN", "program": "dft", "energy_above_hull_meV_per_atom": 2, "magnetic_order": "none"}, "notes_on_the_results": {"notes": ["The k-mesh may be coarse for the vibrations. It wasn't refined further, since a small error in their forces would change the static permittivity by under 4%.", "Of the 32.9 that the ions add to the mean permittivity, 10.9 comes from the vibration at 199 cm⁻¹ (kinetic energy 62% O and 34% Ta), 8.48 from that at 47 cm⁻¹ (54% Ba, 35% Ta and 11% O) and 4.58 from that at 139 cm⁻¹ (61% Ba, 19% Ta and 19% O). The polar vibrations' mean frequency, weighted by what each adds and taken over inverse squares, is 83 cm⁻¹.", "The lowest optical vibration's kinetic energy is 54% Ba, 35% Ta and 11% O, and the highest one's 97% O.", "The structure's symmetry forbids piezoelectricity."]}, "run_times": {"this_property": ["r²SCAN DFPT Γ-point phonons, permittivity and Born charges with their ground state (34 atoms, 25 k-points, further k-points of its own for the field's response): 75 s on 16 vCPUs (AMD EPYC)."]}}